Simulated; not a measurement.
{"formula": "CoAlPaO6", "space_group": "P312", "property": "Bader charges", "method": {"name": "r²SCAN+U (U = 2.3 eV on Co), with Bader's analysis of the density", "program": "our DFT code", "known_error": "In our tests on over 100 crystals, our DFT code's and VASP's mean charges of an element differed by 0.01 e in the median, and by about 0.3 e at most, in perchlorates, where our DFT code's match a calculation with all the electrons."}, "notes": ["A Bader charge is not an oxidation state: in a salt it's usually smaller, and in an alloy it also counts how the atoms share the space.", "Our own script averages the atoms' charges, and gives any maximum of the density on a bond between two like atoms of a non-metal or metalloid to those atoms.", "The values leave out spin–orbit coupling.", "The remaining notes are on the crystal's structure and ground state.", "Few compounds of Pa have been made, so a missing competing phase is likelier than usual.", "In our tests on oxides, the gap in r²SCAN with a U missed measured ones by 0.5 eV on average, and was about as often too wide as too narrow.", "r²SCAN+U can choose the wrong magnetic order, or give one to a crystal that really has none."], "structure": {"cell": {"a": 4.873, "c": 4.733}, "sites": [["Co", "1a", 0, 0, 0], ["Al", "1c", "1/3", "2/3", 0], ["Pa", "1f", "2/3", "1/3", 0.5], ["O", "6l", 0.0228, 0.3305, 0.7815]], "relaxed_in": "r²SCAN+U (U = 2.3 eV on Co)", "starting_structure": "a calculated one from the Alexandria database"}, "values": {"mean_charges_e": {"Co": 1.72, "Al": 2.59, "Pa": 3.09, "O": -1.23}, "mean_basin_volumes_Å3": {"Co": 6.5, "Al": 3.1, "Pa": 15.5, "O": 12.0}}, "ground_state": {"method": "r²SCAN+U", "program": "our DFT code", "energy_above_hull_meV_per_atom": 61, "magnetic_order": "antiferromagnetic"}, "run_times": {"this_property": ["Our DFT code, r²SCAN+U single point with Bader charges (18 atoms, 256 k-points, spin-polarised): 51 s on 16 vCPUs (Intel Xeon)."]}}